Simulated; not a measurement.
{"series": "Capture at the levels of Lu_Hf–Si_Hf in monoclinic HfO₂", "what_changes": "the charge", "about": "These values are gathered from the members' own records, and the series may have further members that aren't given here. A pair of members is compared in the methods that have both. The methods disagree on it if two put it in opposite orders, each by more than any stated margin, and it's otherwise too close to tell if one is within that margin. Signs are counted likewise. A percentage is null where the mean size is within the margin. Agreement between methods doesn't show that they're right.", "quantities": [{"quantity": "the level above the valence band, in eV", "methods_and_checks": ["DFT, in supercells of 120 to 224 sites, with the screened hybrid HSE06, r²SCAN with 1/ε∞ of exact exchange (DD-r²SCAN), the middle-range hybrid HISS and plain r²SCAN. Each has its own band edges and its own curves, along the line between the two charges' minima. A small v is a vacancy. HSE06's levels passed their lab check, missing 55 measured ones, mostly in Si, Ge and GaN, by 0.13 eV on average (10% of the gap), while HISS's and r²SCAN's failed it. HSE06's differences within a host missed by 0.14 eV, nearly their own mean size, its only three in oxides were about 0.4 eV too shallow, and no gate oxide or silicon nitride was checked."], "members": [{"member": "(+1/0)", "note": "Its own record has further notes. It's outside the gap in r²SCAN. The search for starts, in HSE06 or r²SCAN, met a state well under its own lowest Lu_Hf–Si_Hf(+1), at this charge or another, in which the host had rearranged further or another defect had formed. That state wasn't taken as a start. The search for starts, in HSE06 or r²SCAN, met a state well under its own lowest Lu_Hf–Si_Hf(0), at this charge or another, in which the host had rearranged further or another defect had formed. That state wasn't taken as a start.", "DD-r²SCAN": 1.05, "HISS": 1.09, "r²SCAN": -0.06}, {"member": "(-1/-2)", "note": "Its own record has further notes.", "HSE06": 5.01, "DD-r²SCAN": 5.41, "HISS": 5.7, "r²SCAN": 4.14}, {"member": "(-2/-3)", "note": "Its own record has further notes.", "HSE06": 5.24, "DD-r²SCAN": 5.91, "HISS": 6.04, "r²SCAN": 4.56}]}, {"quantity": "the mean of the two charges' relaxation energies, in eV", "methods_and_checks": ["DFT, in supercells of 120 to 224 sites, with the screened hybrid HSE06, r²SCAN with 1/ε∞ of exact exchange (DD-r²SCAN), the middle-range hybrid HISS and plain r²SCAN. Each has its own band edges and its own curves, along the line between the two charges' minima. A small v is a vacancy. These missed their lab check: 20 in HSE06, mostly in GaN, were too large by 0.17 eV on average (53% of their mean), as an offset and not a factor, though changes within a host were good to 28%."], "members": [{"member": "(+1/0)", "note": "Its own record has further notes. HSE06's and r²SCAN's rest on an extended curve.", "HSE06": 1.01, "DD-r²SCAN": 1.12, "HISS": 1.24}, {"member": "(-1/-2)", "note": "Its own record has further notes. HSE06's, DD-r²SCAN's, HISS's and r²SCAN's rest on an extended curve.", "HSE06": 2.25, "DD-r²SCAN": 2.3, "r²SCAN": 2.02}, {"member": "(-2/-3)", "note": "Its own record has further notes.", "HSE06": 1.15, "DD-r²SCAN": 1.21, "HISS": 1.29, "r²SCAN": 0.99}]}, {"quantity": "the classical barrier to capturing an electron, in eV, where the level is in the gap and the curves give one under 2.5", "methods_and_checks": ["DFT, in supercells of 120 to 224 sites, with the screened hybrid HSE06, r²SCAN with 1/ε∞ of exact exchange (DD-r²SCAN), the middle-range hybrid HISS and plain r²SCAN. Each has its own band edges and its own curves, along the line between the two charges' minima. A small v is a vacancy. These missed their lab check: half of 16 in HSE06 were 0.12 to 2.3 eV where the measured activation energy is under 0.09, so a high one doesn't show that the real capture is slow."], "members": [{"member": "(+1/0)", "note": "Its own record has further notes. HSE06's is over 2.5."}, {"member": "(-1/-2)", "note": "Its own record has further notes. HSE06's, DD-r²SCAN's, HISS's and r²SCAN's rest on an extended curve."}, {"member": "(-2/-3)", "note": "Its own record has further notes.", "HSE06": 0.09, "DD-r²SCAN": 0.05}]}]}